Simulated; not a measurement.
{"formula": "Li3PaSn2S6", "space_group": "C2/m", "property": "relaxed structure and formation energy", "method": {"name": "r²SCAN", "program": "dft", "known_error": "On compounds of Pa to Cm in our tests, with or without rVV10, it missed over 50 measured formation enthalpies by 0.07 to 0.08 eV per atom and 147 volumes by 2.2% on average. Its competing phases and elements may have used any of our builds. Put on one zero, their energies agreed within 0.13 meV per atom in nine of ten, but about one magnetic run in fifty ended in another state."}, "notes": ["The values with spin–orbit coupling rest on a further run, with no atom moved. All the others leave it out. With Pa to Cm we haven't tested the coupling's effect on the formation energy against measurement, and it can differ much between functionals and between programs.", "The hull is built from a list of measured and predicted phases of these elements, in the same method. Most of those were relaxed by a learned potential and then loosely by DFT, which in a few left the potential's cell as it was.", "In our tests the cohesive energies of Th to Cm missed by up to 1 eV per atom.", "A label such as Li1 counts that element's sites, in the structure's order.", "Our list of phases has no other structure of this formula, so none was compared.", "Few compounds of Pa have been made, so a missing competing phase is likelier than usual.", "Protactinium has no stable isotope, so this crystal is radioactive.", "With spin–orbit coupling a gap in r²SCAN is usually too narrow, so it needn't be nearer the real one than the gap without."], "structure": {"cell": {"a": 6.991, "b": 12.264, "c": 6.489, "beta": 110.48}, "sites": [["Li", "2a", 0, 0, 0], ["Li", "4g", 0, 0.3492, 0], ["Pa", "2d", 0, 0.5, 0.5], ["Sn", "4h", 0, 0.1693, 0.5], ["S", "4i", 0.2661, 0, 0.7445], ["S", "8j", 0.2355, 0.346, 0.753]], "relaxed_in": "r²SCAN", "before_relaxation": {"source": "a calculated one from the Alexandria database", "space_group": "C2/m", "cell": {"a": 6.991, "b": 12.373, "c": 6.49, "beta": 109.93}, "sites": [["Li", "2a", 0, 0, 0], ["Li", "4g", 0, 0.3553, 0], ["Pa", "2d", 0, 0.5, 0.5], ["Sn", "4h", 0, 0.1708, 0.5], ["S", "4i", 0.2633, 0, 0.7444], ["S", "8j", 0.2325, 0.3472, 0.7534]]}}, "values": {"formation_energy_eV_per_atom": -1.243, "energy_above_hull_meV_per_atom": 48, "cohesive_energy_eV_per_atom": 4.19, "band_gap_eV": 1.04, "gap_is_direct": false, "least_direct_gap_eV": 1.09, "density_g_per_cm3": 4.34, "volume_Å3_per_atom": 21.72, "magnetic_order": "none", "formation_energy_with_spin_orbit_eV_per_atom": -1.244, "band_gap_with_spin_orbit_eV": 0.9, "least_direct_gap_with_spin_orbit_eV": 0.93, "dimensions_of_bonding": 3, "is_polar": false, "nearest_neighbours_Å": {"Li–S": 2.64, "Pa–S": 2.65, "Sn–S": 2.87}, "neighbours": {"Li1": "6 S (4 at 2.73 and 2 at 2.89 Å) [LiS₆ octahedron, angles 84 to 96°]", "Li2": "6 S (2 at 2.64, 2 at 2.67 and 2 at 3.11 Å) [LiS₆ octahedron, uneven bonds, angles 79 to 95°]", "Pa": "6 S (2 at 2.65 and 4 at 2.66 Å) [PaS₆ octahedron]", "Sn": "6 S (4 at 2.87 and 2 at 2.88 Å) [SnS₆ octahedron, angles 81 to 96°]", "S1": "3 Li (2 at 2.64 and 1 at 2.89 Å), 1 Pa at 2.65 Å and 2 Sn at 2.87 Å", "S2": "1 Pa at 2.66 Å, 3 Li (1 at 2.67, 1 at 2.73 and 1 at 3.11 Å) and 2 Sn at 2.87 and 2.88 Å"}, "shortest_distances_of_other_pairs_Å": {"Li–Li": 3.7, "Li–Pa": 3.73, "Li–Sn": 3.85}, "lowest_mixture_of_other_formulas": [{"formula": "Li3PaS4", "space_group": "P2/c", "share_of_atoms": 0.667, "formation_energy_eV_per_atom": -1.694, "structure_is_from": "Alexandria"}, {"formula": "SnS", "space_group": "Pnma", "share_of_atoms": 0.333, "formation_energy_eV_per_atom": -0.488, "structure_is_from": "the Materials Project"}], "energy_above_that_mixture_meV_per_atom": 48}, "notes_on_the_results": {"notes": ["DFT reaches this structure both by itself and after a learned potential has taken the relaxation's first steps. No distortion of lower symmetry was looked for, except any that an order of spins or orbitals brings, so the crystal may be unstable against one.", "Through its 6 S, each Li shares edges with 6 Li, 2 Pa and 4 Sn, and corners with 2 Pa and 4 Sn. Through its 6 S, Pa shares edges with 6 Li and 6 Sn, and corners with 6 Li. Through its 6 S, Sn shares edges with 6 Li, 3 Pa and 3 Sn, and corners with 6 Li.", "The formation energy is relative to bcc Li, tetragonal Pa, grey Sn and orthorhombic S₈.", "No moments survive from a start with parallel spins.", "The band gap is indirect, from the zone-boundary point k = (0, 1, 0) to the zone-boundary point k = (0, 1, 0.5). The least direct gap lies at the zone-boundary point k = (0, 1, 0). Here k is in the reciprocal axes of the conventional cell.", "At its size, the gap in r²SCAN is typically 20 to 40% too narrow, by our tests, and can be under half the real one."]}, "run_times": {"relaxation_and_ground_state": ["The learned potential PET-MAD, first guess at the structure, which DFT may not use (12 atoms): 10 s on 4 vCPUs (Intel Xeon).", "r²SCAN single point, 4 runs (12 atoms): from 8 s (3×3×3 k-mesh) to 28 s (36 k-points, spin-polarised) on 4 vCPUs (Intel Xeon), summing to 83 s.", "r²SCAN relaxation (12 atoms, 80 k-points, 8 steps): 15 s on 16 vCPUs (Intel Xeon).", "r²SCAN relaxation (12 atoms, 3×3×3 k-mesh, 4 steps): 13 s on 4 vCPUs (Intel Xeon).", "r²SCAN single point with band energies (12 atoms, 36 k-points, bands at 99 k-points): 7 s on 16 vCPUs (Intel Xeon).", "r²SCAN single point with band energies (12 atoms, 36 k-points, bands at 20 k-points): 14 s on 4 vCPUs (Intel Xeon).", "r²SCAN+SOC single point with band energies, 2 runs (12 atoms, 3×3×3 k-mesh): 10 s (bands at 8 k-points) and 11 s (with a search for the band edges over many further k-points) on 16 vCPUs (Intel Xeon).", "Together these used 19 vCPU-minutes."]}}